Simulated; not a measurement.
{"formula": "Ni2PtP", "space_group": "Cmcm", "property": "electric field gradients and quadrupole couplings", "method": {"name": "r²SCAN", "program": "our DFT code", "known_error": "In our tests on 74 crystals, 83 quadrupole couplings of various elements lay typically 10% from the measured ones, and within 25% four times in five, though small ones can be far off."}, "notes": ["The gradients are for atoms at rest. Vzz is the tensor's principal value of largest size. A coupling is the size of eQVzz/h, for the isotope's tabulated quadrupole moment Q (Stone, IAEA, INDC(NDS)-0833, 2021).", "Spin–orbit coupling is left out, which can move the gradients at and beside Pt. In our tests it moved some heavy elements' by next to nothing, and Bi's in Bi₂Se₃ by over half.", "The gradient at Ni is less sure than the known error says. In our repeats of gradients over 0.3 × 10²¹ V/m² that passed our other checks, our DFT code's and VASP's sizes differed by over a quarter at 17 of 48 sites of Ni and 12 of 44 of Ir, against 4% of all others."], "caution": "Some of these results are doubtful; see the notes after them.", "structure": {"cell": {"a": 3.483, "b": 8.255, "c": 6.612}, "sites": [["Ni", "8f", 0, 0.1472, 0.055], ["Pt", "4c", 0, 0.4469, 0.25], ["P", "4c", 0, 0.735, 0.25]], "relaxed_in": "r²SCAN", "starting_structure": "a calculated one from the Alexandria database"}, "values": {"sites": {"Ni": {"Vzz_1e21_V_per_m2": -3.31, "asymmetry": 0.26, "Vzz_axis": "along b", "isotope": "61Ni", "quadrupole_coupling_size_MHz": 13.0, "highest_NQR_line_MHz": 6.56}, "Pt": {"Vzz_1e21_V_per_m2": null}, "P": {"Vzz_1e21_V_per_m2": -2.39, "asymmetry": 0.83}}}, "ground_state": {"method": "r²SCAN", "program": "our DFT code", "energy_above_hull_meV_per_atom": 0, "magnetic_order": "none"}, "notes_on_the_results": {"notes": ["In 10²¹ V/m², Vzz comes out as −6.69 (asymmetry 0.14) at Pt. That isn't given as a value, since it's what is left of large parts that cancel, on which our codes have disagreed.", "By Löwdin's projections, Ni's d orbitals hold 8.91 electrons, and dxy + dx²−y² − (dxz + dyz)/2 − dz² is −0.10, with z along the axis of Vzz. These counts move charge from anions to cations, so they compare only between sites with like neighbours, and to about 0.03 electron. A positive imbalance makes Vzz more positive, but uneven p orbitals, which aren't counted, often outweigh it.", "At P, a coarser mesh of k-points may change the gradient by up to a quarter, or by 0.04 × 10²¹ V/m² where it is small.", "Where the asymmetry is near 1, Vzz's sign and axis say little."]}, "run_times": {"this_property": ["Our DFT code, r²SCAN single point with electric field gradients, 2 runs (8 atoms): 16 s (1,920 k-points) and 26 s (4,200 k-points) on 16 vCPUs (AMD EPYC).", "Our DFT code, r²SCAN single point (8 atoms, 1,024 k-points): 36 s on 4 vCPUs (AMD EPYC).", "Together these used 14 vCPU-minutes."]}}